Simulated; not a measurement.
{"formula": "BaZnGa6", "space_group": "P4/mmm", "property": "Bader charges", "method": {"name": "r²SCAN, with Bader's analysis of the density", "program": "our DFT code", "known_error": "In our tests on over 100 crystals, our DFT code's and VASP's mean charges of an element differed by 0.01 e in the median, and by about 0.3 e at most, in perchlorates, where our DFT code's match a calculation with all the electrons."}, "notes": ["Sites are numbered by element in the order of the structure's list, and are given only where an element's atoms differ by 0.05 e or more.", "A Bader charge is not an oxidation state: in a salt it's usually smaller, and in an alloy it also counts how the atoms share the space.", "Our own script averages the atoms' charges, and gives any maximum of the density on a bond between two like atoms of a non-metal or metalloid to those atoms.", "Electrons between the atoms, as in an electride, count as an atom's unless the density has a maximum there."], "structure": {"cell": {"a": 4.592, "c": 7.808}, "sites": [["Ba", "1a", 0, 0, 0], ["Zn", "1b", 0, 0, 0.5], ["Ga", "2h", 0.5, 0.5, 0.165], ["Ga", "4i", 0, 0.5, 0.3321]], "relaxed_in": "r²SCAN", "starting_structure": "a calculated one from the Alexandria database"}, "values": {"mean_charges_e": {"Ba": 1.19, "Zn": -0.15, "Ga": -0.17}, "charges_of_unlike_sites_e": {"Ga1": -0.32, "Ga2": -0.1}, "mean_basin_volumes_Å3": {"Ba": 25.7, "Zn": 16.3, "Ga": 20.4}}, "ground_state": {"method": "r²SCAN", "program": "our DFT code", "energy_above_hull_meV_per_atom": 0, "magnetic_order": "none"}, "run_times": {"this_property": ["Our DFT code, r²SCAN single point with Bader charges (8 atoms, 512 k-points): 19 s on 4 vCPUs (AMD EPYC)."]}}